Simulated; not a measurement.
{"formula": "Cr2O3", "space_group": "R-3c", "property": "the electronic and static permittivities, Born charges and optical vibrations at Γ", "method": {"name": "the dielectric response, starting from the crystal as relaxed in r²SCAN+U (U = 1 eV on Cr)", "program": "our DFT code", "run_in": "r²SCAN+U, with HSE06's ε∞", "as_run": ["Our DFT code calculated the vibrations at Γ and the Born charges in r²SCAN+U, from the forces and the Berry phases with atoms moved, for the relaxed crystal, in its magnetic order. Perturbation theory here doesn't take that functional with spin, so the electronic permittivity is HSE06's, on the same structure. In our tests HSE06's electronic permittivity was 5% below the measured one in MnO, and 7 to 25% below PBEsol+U's in four oxides."], "by_quantity": ["birefringence: HSE06, on the structure from r²SCAN+U, of the electrons alone, at long wavelengths; in size", "electronic permittivity: HSE06, on the structure from r²SCAN+U", "refractive index: HSE06, on the structure from r²SCAN+U, of the electrons alone, at long wavelengths"], "in_general": "Perturbation theory gives the electronic permittivity and, except in most magnets, the Born charges. Where it can't take the ground state's functional, another stands in. Harmonic vibrations give the ions' part. Against measurements, r²SCAN's electronic permittivity was typically 5% off (HSE06's 2%), at worst 31% high or 66% low, and the top frequency 3%. Across 120 crystals, r²SCAN's static permittivity was typically 4% off below 20, and 21% above. Our DFT code gives the electrons' response and force constants. A repeat uses VASP. Our own scripts take slopes where runs give only forces or Berry phases, impose symmetry and sum rules, find the modes, and apply Gonze and Lee's formulas."}, "notes": ["Our DFT code calculated the vibrations at Γ and the Born charges in r²SCAN+U, from the forces and the Berry phases with atoms moved, for the relaxed crystal, in its magnetic order. Perturbation theory here doesn't take that functional with spin, so the electronic permittivity is HSE06's, on the same structure. In our tests HSE06's electronic permittivity was 5% below the measured one in MnO, and 7 to 25% below PBEsol+U's in four oxides."], "values": {"electronic_permittivity": "5.23 (in HSE06, on the structure from r²SCAN+U)", "static_permittivity": 10.1, "refractive_index": "2.287 (in HSE06, on the structure from r²SCAN+U)", "birefringence": "0.042 (in HSE06, on the structure from r²SCAN+U)", "lowest_optical_vibration_at_Γ_in_cm⁻¹": "259 (in r²SCAN+U)", "highest_vibration_at_Γ_without_the_longitudinal_shift_in_cm⁻¹": "678 (in r²SCAN+U)", "highest_vibration_at_Γ_with_the_longitudinal_shift_in_cm⁻¹": 748}, "structure": {"cell": {"a": 4.966, "c": 13.635}, "sites": [["Cr", "12c", 0, 0, 0.1525], ["O", "18e", 0.3057, 0, 0.25]], "relaxed_in": "r²SCAN+U (U = 1 eV on Cr)", "starting_structure": "a measured one from the Crystallography Open Database"}, "notes_on_the_results": {"notes": ["Electronic permittivity ε∞, with the ions held: 5.16 in the plane of a and b and 5.36 along c, with a mean of 5.23. Well below the gap and above the vibrations, the mean gives a refractive index of 2.287, and the birefringence is 0.042, with the higher index for a field along c.", "Born charges in e, as means over directions: Cr +3.18, O −2.12 (principal values −2.87, −2.41 and −1.08).", "Static permittivity, with the ions free and the cell held: 9.57 in the plane of a and b and 11.3 along c, with a mean of 10.1. Of the 4.91 that the ions add to the mean, 2.38 comes from the vibration at 531 cm⁻¹ (kinetic energy 78% O and 22% Cr), 1.52 from that at 527 cm⁻¹ (83% O and 17% Cr) and 0.50 from that at 612 cm⁻¹ (92% O). The lowest vibration that adds 0.1 or more is at 408 cm⁻¹ (85% O and 15% Cr), and adds 0.46. The polar vibrations' mean frequency, weighted by what each adds and taken over inverse squares, is 519 cm⁻¹.", "Optical vibrations at Γ, without the longitudinal shift, run from 259 to 678 cm⁻¹, and number 27. The lowest one's kinetic energy is 96% Cr, and the highest one's 100% O. With the field that a long polar wave brings, the highest frequency in any direction is 748 cm⁻¹, and that vibration's kinetic energy is 71% O and 29% Cr.", "For comparison, the crystal was relaxed again and calculated wholly in PBEsol, with a U of 2.8 eV on Cr. Its volume there is 0.6% smaller. That gives a mean electronic permittivity of 6.67 and a static one of 11.2, with the lowest vibration at 257 cm⁻¹."]}, "run_times": {"this_calculation": ["Our DFT code, r²SCAN+U finite-difference Γ-point phonons with their ground state (10 atoms, 98 k-points, spin-polarised): 80 s on 16 vCPUs (Intel Xeon).", "Our DFT code, r²SCAN+U single point with Berry-phase polarisation, 6 runs (10 atoms, 5×5×5 k-mesh, spin-polarised): 19 to 53 s each on 4 vCPUs (AMD EPYC), summing to 4.6 min.", "Our DFT code, HSE06 single point (10 atoms, 3×3×3 k-mesh, spin-polarised): 14 s on 16 vCPUs (Intel Xeon).", "Our DFT code, HSE06 DFPT permittivity and Born charges with their ground state (10 atoms, 3×3×3 k-mesh, spin-polarised): 73 s on 16 vCPUs (Intel Xeon).", "Our DFT code, PBEsol+U single point, 2 runs (10 atoms, spin-polarised): 13 s (98 k-points) and 21 s (432 k-points) on 4 vCPUs (Intel Xeon).", "Our DFT code, PBEsol+U relaxation (10 atoms, 98 k-points, spin-polarised, 5 steps): 22 s on 4 vCPUs (Intel Xeon).", "Our DFT code, PBEsol+U single point with band energies, 3 runs (10 atoms, 432 k-points, spin-polarised): from 27 s (bands at 31 k-points) to 89 s (bands at 92 k-points) on 4 vCPUs (Intel Xeon), summing to 2.6 min.", "Our DFT code, PBEsol+U DFPT Γ-point phonons, permittivity and Born charges with their ground state (10 atoms, 196 k-points, spin-polarised): 8.1 min on 16 vCPUs (Intel Xeon).", "Together these used 3.4 vCPU-hours."]}}